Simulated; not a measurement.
{"formula": "LiSb3O4I2", "space_group": "Amm2", "property": "Mössbauer parameters", "of": {"nucleus": "121Sb"}, "method": {"name": "r²SCAN", "program": "dft", "known_error": "In our tests its isomer shifts missed 16 measured ones by 0.5 mm/s on average, and its quadrupole couplings missed 83 measured ones of various elements, three of them Sb's, by 10% in the median."}, "notes": ["The parameters are for atoms at rest. Velocities are for the γ ray of 37.13 keV. The coupling is eQVzz, for the ground level's tabulated quadrupole moment Q of −543 mb (Stone, IAEA, INDC(NDS)-0833, 2021). A site's number counts its element's sites in the structure's order.", "The isomer shift is against InSb, from the density at the nucleus by a straight line that is fitted to the measured shifts of 16 sites. In our tests that line put InSb itself at +0.47 mm/s, and not at zero. How well it ranks similar crystals hasn't been tested.", "Spin–orbit coupling is left out, which can move the gradients at and beside Sb and I. In our tests it moved some heavy elements' by next to nothing, and Bi's in Bi₂Se₃ by over half.", "The remaining notes are on the crystal's structure and ground state.", "The gap in r²SCAN is typically 20 to 30% too narrow, by our tests.", "With spin–orbit coupling a gap in r²SCAN is usually too narrow, so it needn't be nearer the real one than the gap without."], "values": {"sites": {"Sb1": {"isomer_shift_mm_per_s": -7.51, "quadrupole_coupling_mm_per_s": 6.09, "Vzz_1e21_V_per_m2": -13.9, "asymmetry": 0.1, "Vzz_axis": "along c"}, "Sb2": {"isomer_shift_mm_per_s": -6.2, "quadrupole_coupling_mm_per_s": 9.74, "Vzz_1e21_V_per_m2": -22.2, "asymmetry": 0.07, "Vzz_axis": "along c"}, "Sb3": {"isomer_shift_mm_per_s": -7.42, "quadrupole_coupling_mm_per_s": 6.23, "Vzz_1e21_V_per_m2": -14.2, "asymmetry": 0.14, "Vzz_axis": "along c"}}, "mean_isomer_shift_mm_per_s": -7.04}, "structure": {"cell": {"a": 5.427, "b": 5.447, "c": 13.203}, "sites": [["Li", "2a", 0, 0, 0], ["Sb", "2a", 0, 0, 0.3638], ["Sb", "2b", 0.5, 0, 0.5259], ["Sb", "2b", 0.5, 0, 0.8654], ["O", "8f", 0.2572, 0.2416, 0.4445], ["I", "2a", 0, 0, 0.7069], ["I", "2b", 0.5, 0, 0.1923]], "relaxed_in": "r²SCAN", "starting_structure": "a calculated one, made by putting other elements into a structure from the Materials Project or the Crystallography Open Database and relaxing it with the learned potential PET-OMat"}, "ground_state": {"method": "r²SCAN", "program": "dft", "energy_above_hull_meV_per_atom": 62, "magnetic_order": "none"}, "notes_on_the_results": {"notes": ["By Löwdin's projections, Sb1's valence shell holds 1.83 s and 1.88 p electrons, of which the p orbital along the axis of Vzz holds 0.73 electrons, and the two across it 0.58 each on average; Sb2's valence shell holds 1.78 s and 1.89 p electrons, of which the p orbital along the axis of Vzz holds 0.78 electrons, and the two across it 0.55 each on average; Sb3's valence shell holds 1.82 s and 1.89 p electrons, of which the p orbital along the axis of Vzz holds 0.74 electrons, and the two across it 0.58 each on average. These counts move charge from anions to cations, so they compare only between sites with like neighbours, and to about 0.03 electron. In our tests such counts followed large changes of a gradient, but not always those of about 10%. In a few test crystals an s electron was worth about −19 mm/s of shift, and a p electron +1."]}, "run_times": {"this_property": ["r²SCAN single point with electric field gradients (10 atoms, 200 k-points): 41 s on 4 vCPUs (Intel Xeon).", "r²SCAN single point (10 atoms, 200 k-points): 39 s on 4 vCPUs (Intel Xeon).", "Together these used 5.3 vCPU-minutes."]}}